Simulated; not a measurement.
{"formula": "La2ZnRuO6", "space_group": "R-3", "property": "effective masses", "method": {"name": "r²SCAN without spin–orbit coupling or phonons, as the bare bands' conductivity masses, averaged over each edge's carriers at 300 K", "program": "The DFT code and BoltzTraP2 26.3.1", "known_error": "We have no test on magnets or on bands as narrow as its holes', whose masses depend strongly on the functional, and whose real carriers often hop as small polarons."}, "notes": ["A carrier's mass is the harmonic mean over directions.", "The distance to the next band is the least at one k-point, among the states within 0.1 eV of the edge.", "A density-of-states mass is that of one band with both spins which would hold as many carriers.", "The moments are held in their order, which a real crystal may have lost at 300 K. Another order, even of nearly the same energy, can halve or double a heavy mass.", "Coordinates of k are in the reciprocal axes of the conventional cell.", "The remaining notes are on the crystal's structure and ground state.", "r²SCAN can choose the wrong magnetic order, or give one to a crystal that really has none."], "caution": "Some of these results are doubtful; see the notes after them.", "values": {"electron_mass_mₑ": 2.4, "electron_masses_by_direction_mₑ": {"in the ab plane": 2.7, "along c": 2.1}, "electron_density_of_states_mass_mₑ": 2.9, "effective_density_of_conduction_states_at_300_K_per_cm3": 1.2e+20, "conduction_bottom_at": "zone-boundary point k = (0.5, 0, 0.5)", "distance_to_the_next_conduction_band_of_its_spin_eV": 0.24, "distance_to_the_conduction_bottom_of_the_other_spin_eV": 1.54, "hole_mass_mₑ": 6.2, "hole_masses_by_direction_mₑ": {"in the ab plane": 12, "along c": 3.2}, "hole_density_of_states_mass_mₑ": 8.8, "effective_density_of_valence_states_at_300_K_per_cm3": 6.6e+20, "valence_top_at": "near k = (0.17, 0.14, 1.43)", "distance_to_the_next_valence_band_of_its_spin_eV": 1.81, "distance_to_the_valence_top_of_the_other_spin_eV": 0.44}, "structure": {"cell": {"a": 5.707, "c": 13.172}, "sites": [["La", "6c", 0, 0, 0.2519], ["Zn", "3a", 0, 0, 0], ["Ru", "3b", 0, 0, 0.5], ["O", "18f", 0.0057, 0.4224, 0.2482]], "relaxed_in": "r²SCAN", "starting_structure": "a calculated one from the Alexandria database"}, "ground_state": {"method": "r²SCAN", "program": "dft", "energy_above_hull_meV_per_atom": 11, "magnetic_order": "ferromagnetic"}, "notes_on_the_results": {"notes": ["The gap of these bands, 0.42 eV, is well under HSE06's, 1.88, but HSE06 can overstate the gaps of such compounds, so either may be the nearer.", "The real crystal may be a metal, without these band edges.", "The remaining notes are on the crystal's structure and ground state.", "Without a U, the gap in r²SCAN of a compound with moments on an open d shell can be several times too narrow.", "The ground state leaves out spin–orbit coupling, which is strong on Ru, and can change or remove the moments, and with them the order and any gap."]}, "run_times": {"this_property": ["r²SCAN single point with band energies, 6 runs (10 atoms, 8×8×8 k-mesh, spin-polarised): from 10 s (bands at 43 k-points) to 26 s (bands at 301 k-points) on 16 vCPUs (AMD EPYC), summing to 1.7 min.", "BoltzTraP2, band interpolation and Boltzmann transport (10 atoms, 4 bands, 382 irreducible k-points): 10 s on 4 vCPUs (AMD EPYC).", "Together these used 28 vCPU-minutes."]}}